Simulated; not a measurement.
{"formula": "Cu2MnTe2", "space_group": "F-43m", "property": "Bader charges", "method": {"name": "r²SCAN, with Bader's analysis of the density", "program": "our DFT code", "known_error": "In our tests on over 100 crystals, our DFT code's and VASP's mean charges of an element differed by 0.01 e in the median, and by about 0.3 e at most, in perchlorates, where our DFT code's match a calculation with all the electrons."}, "notes": ["Sites are numbered by element in the order of the structure's list, and are given only where an element's atoms differ by 0.05 e or more.", "A Bader charge is not an oxidation state: in a salt it's usually smaller, and in an alloy it also counts how the atoms share the space.", "Our own script averages the atoms' charges, and gives any maximum of the density on a bond between two like atoms of a non-metal or metalloid to those atoms.", "The values leave out spin–orbit coupling.", "The remaining notes are on the crystal's structure and ground state.", "With spin–orbit coupling a gap in r²SCAN is usually too narrow, so it needn't be nearer the real one than the gap without.", "r²SCAN can choose the wrong magnetic order, or give one to a crystal that really has none."], "caution": "The crystal's structure or ground state is in some doubt; see the notes after the results.", "values": {"mean_charges_e": {"Cu": 0.12, "Mn": 0.97, "Te": -0.6}, "charges_of_unlike_sites_e": {"Cu1": 0.3, "Cu2": 0.22, "Cu3": 0.07, "Te1": -0.54, "Te2": -0.67}, "mean_basin_volumes_Å3": {"Cu": 15.3, "Mn": 13.4, "Te": 32.5}}, "structure": {"cell": {"a": 12.035}, "sites": [["Cu", "4a", 0, 0, 0], ["Cu", "4c", 0.25, 0.25, 0.25], ["Cu", "24f", 0.2484, 0, 0], ["Mn", "16e", 0.6259, 0.6259, 0.6259], ["Te", "16e", 0.3729, 0.3729, 0.3729], ["Te", "16e", 0.8711, 0.8711, 0.8711]], "relaxed_in": "r²SCAN", "starting_structure": "a calculated one from the Materials Project"}, "ground_state": {"method": "r²SCAN", "program": "our DFT code", "energy_above_hull_meV_per_atom": 39, "magnetic_order": "antiferromagnetic"}, "notes_on_the_results": {"notes": ["The remaining notes are on the crystal's structure and ground state.", "In its magnetic order, a distortion strains the crystal by up to 0.3% and shifts atoms by up to 0.01 Å, which is averaged out in the structure that is given.", "The ground state's band edges weren't searched for again with spin–orbit coupling, so its gap with that may be too wide.", "Without a U, the gap in r²SCAN of a compound with moments on an open d shell can be several times too narrow."]}, "run_times": {"this_property": ["Our DFT code, r²SCAN single point with Bader charges (40 atoms, 54 k-points, spin-polarised): 2.8 min on 16 vCPUs (AMD EPYC)."]}}